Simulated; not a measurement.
{"series": "Loss of Cl from GeClₙ(NH2)₄₋ₙ as a radical, in the gas", "what_changes": "the number of Cl ligands, n", "about": "These values are gathered from the members' own records, and the series may have further members that aren't given here. A pair of members is compared in the methods that have both. The methods disagree on it if two put it in opposite orders, each by more than any stated margin, and it's otherwise too close to tell if one is within that margin. Signs are counted likewise. A percentage is null where the mean size is within the margin. Agreement between methods doesn't show that they're right.", "quantities": [{"quantity": "the reaction's enthalpy at 298 K, in kJ/mol", "methods_and_checks": ["Single points, in Gaussian bases, on PBE0-D3(BJ) structures, with shared vibrational and spin–orbit terms. CCSD(T) is in a triple-zeta basis, with MP2's correction to quadruple zeta. A member may never have been made. The check that follows covers only the members that are marked as within it. On 36 measured main-group bond enthalpies (nearly all to H, halogens or alkyls, and none of them to Ga or In), ωB97M-V is off by a mean of 10 kJ/mol (3.1%), and passes the marks that were set beforehand."], "members": [{"member": "GeCl(NH2)3", "note": "It's within the check.", "ωB97M-V": 414.9, "PBE0-D3(BJ)": 409.2, "r²SCAN-D4": 403.1, "ωB97M(2)": 417.7, "CCSD(T)": 413.6}, {"member": "GeCl2(NH2)2", "note": "It's within the check.", "ωB97M-V": 400.2, "PBE0-D3(BJ)": 395.2, "r²SCAN-D4": 391.3, "ωB97M(2)": 405.1, "CCSD(T)": 401.8}, {"member": "GeCl3(NH2)", "note": "It's within the check.", "ωB97M-V": 375.0, "PBE0-D3(BJ)": 369.5, "r²SCAN-D4": 364.6, "ωB97M(2)": 381.5, "CCSD(T)": 378.3}, {"member": "GeCl4", "note": "It's within the check.", "ωB97M-V": 367.5, "PBE0-D3(BJ)": 362.4, "r²SCAN-D4": 359.3, "ωB97M(2)": 374.8, "CCSD(T)": 371.3}], "agreement": {"margin": 4.0, "all methods": {"on_each_member's_sign": {"agree": 4, "disagree": 0}, "on_each_pair's_order": {"agree": 6, "disagree": 0}}, "PBE0-D3(BJ) against ωB97M-V": {"on_each_member's_sign": {"agree": 4, "disagree": 0}, "on_each_pair's_order": {"agree": 6, "disagree": 0}, "mean_difference": -5.33, "mean_absolute_difference_as_percent_of_the_mean_size": 1.4, "mean_absolute_difference_in_changes_between_members_as_percent_of_their_mean_size": 1.5}, "r²SCAN-D4 against ωB97M-V": {"on_each_member's_sign": {"agree": 4, "disagree": 0}, "on_each_pair's_order": {"agree": 6, "disagree": 0}, "mean_difference": -9.82, "mean_absolute_difference_as_percent_of_the_mean_size": 2.5, "mean_absolute_difference_in_changes_between_members_as_percent_of_their_mean_size": 7.3}, "ωB97M(2) against ωB97M-V": {"on_each_member's_sign": {"agree": 4, "disagree": 0}, "on_each_pair's_order": {"agree": 6, "disagree": 0}, "mean_difference": 5.38, "mean_absolute_difference_as_percent_of_the_mean_size": 1.4, "mean_absolute_difference_in_changes_between_members_as_percent_of_their_mean_size": 9.0}, "CCSD(T) against ωB97M-V": {"on_each_member's_sign": {"agree": 4, "disagree": 0}, "on_each_pair's_order": {"agree": 6, "disagree": 0}, "mean_difference": 1.85, "mean_absolute_difference_as_percent_of_the_mean_size": 0.6, "mean_absolute_difference_in_changes_between_members_as_percent_of_their_mean_size": 10.2}}}, {"quantity": "the length of the bond that breaks, in Å", "methods_and_checks": ["Relaxed in PBE0-D3(BJ), in the DFT code. On 33 measured gas-phase bond lengths, PBE0-D3(BJ) is off by a mean of 0.009 Å (0.5%), and passes the marks that were set beforehand."], "members": [{"member": "GeCl(NH2)3", "PBE0-D3(BJ)": 2.188}, {"member": "GeCl2(NH2)2", "PBE0-D3(BJ)": 2.148}, {"member": "GeCl3(NH2)", "PBE0-D3(BJ)": 2.138}, {"member": "GeCl4", "PBE0-D3(BJ)": 2.113}]}]}